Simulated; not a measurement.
{"formula": "K3Ta2AsS11", "space_group": "Cc", "property": "an insulator's quasiparticle gap, as photoemission measures it", "method": {"name": "G₀W₀, starting from the crystal as relaxed in r²SCAN", "program": "dft", "settings": {"start": "HSE06"}, "as_run": ["G₀W₀ from HSE06, by the DFT code, on the structure that r²SCAN relaxed in the DFT code, with the screening's full dependence on frequency and without spin–orbit coupling or phonons."], "by_quantity": ["band gap, least direct gap: G₀W₀ from HSE06"], "in_general": "One step of many-body perturbation theory corrects a starting functional's band edges for screened exchange and correlation. Excitons, phonons and spin–orbit coupling, which usually lower absorption edges, are left out. Started from r²SCAN it averaged 0.1 eV above 24 simple solids' measured gaps, and started from HSE06 0.3, scattering by 0.2. From r²SCAN, shallow filled d levels left gaps too narrow, by 1.4 eV in CuCl and 0.5 in ZnO, probably partly because our basis is incomplete. The DFT code calculates the quasiparticle levels. Our own scripts extrapolate them in plane waves and k-points, interpolate the corrections onto the crystal's denser bands, and for heavy atoms may estimate spin–orbit coupling from its effect in r²SCAN."}, "notes": ["G₀W₀ from HSE06, by the DFT code, on the structure that r²SCAN relaxed in the DFT code, with the screening's full dependence on frequency and without spin–orbit coupling or phonons."], "structure": {"cell": {"a": 14.444, "b": 12.679, "c": 9.607, "beta": 99.81}, "sites": [["K", "4a", 0, 0.0661, 0], ["K", "4a", 0.1236, 0.413, 0.7592], ["K", "4a", 0.2455, 0.0709, 0.6598], ["Ta", "4a", 0.1998, 0.23, 0.2801], ["Ta", "4a", 0.3892, 0.2914, 0.098], ["As", "4a", 0.4626, 0.1496, 0.8344], ["S", "4a", 0.0368, 0.1667, 0.6865], ["S", "4a", 0.0974, 0.3024, 0.0721], ["S", "4a", 0.1176, 0.3488, 0.4263], ["S", "4a", 0.1327, 0.0803, 0.3324], ["S", "4a", 0.2048, 0.2047, 0.0263], ["S", "4a", 0.3028, 0.4562, 0.0386], ["S", "4a", 0.3077, 0.4066, 0.2444], ["S", "4a", 0.3315, 0.2506, 0.4795], ["S", "4a", 0.3668, 0.1666, 0.3103], ["S", "4a", 0.4001, 0.3104, 0.844], ["S", "4a", 0.4066, 0.0993, 0.0324]], "relaxed_in": "r²SCAN", "starting_structure": "a measured one from the Crystallography Open Database"}, "values": {"band_gap_by_G₀W₀_from_HSE06_in_eV": 3.57, "least_direct_gap_by_G₀W₀_from_HSE06_in_eV": 3.64, "excess_of_the_least_direct_gap_over_the_band_gap_by_G₀W₀_from_HSE06_in_eV": 0.07}, "notes_on_the_results": {"notes": ["Band gap by G₀W₀: 3.57 eV, indirect, from the zone-boundary point k = (1, 0, 0) to the zone-boundary point k = (1, 0, −0.5). The least direct gap is 3.64 eV, at a point near k = (0.2, 0.8, −0.37). Here k is in the reciprocal axes of the conventional cell.", "In HSE06, G₀W₀'s two edge states lie 2.80 eV apart. With bare exact exchange in place of HSE06's exchange and correlation they would lie 8.8 eV apart, so screening takes back 5.2 eV. The quasiparticles' weights Z are 0.78 at the top and 0.80 at the bottom.", "Convergence: 8 k-points, with the screening and the empty bands cut off at 100 eV, give an unconverged 3.56 eV. Extrapolating the mesh, from 4 and 8 points, changes that by −0.02 eV. Extrapolating the basis, by runs with harder PAW files and cutoffs of up to 260 eV on a coarser mesh, from r²SCAN, and by a remainder that is fitted to higher cutoffs in small cells, changes it by +0.03 eV. The numerical error is about ±0.06 eV, mostly from the basis.", "Spin–orbit coupling narrows r²SCAN's gap by 0.02 eV."], "on_the_method": {"caveats": ["The numerical error is about ±0.06 eV, mostly from the basis."], "uncertainty_of_the_calculation": {"band gap": "0.06 eV"}}}, "run_times": {"this_calculation": ["G₀W₀@HSE06 quasiparticle energies with their ground state (34 atoms, 4 k-points, 2,102 bands, 100 eV screening cutoff): 2.3 min on 16 vCPUs (Intel Xeon).", "G₀W₀@HSE06 quasiparticle energies with their ground state (34 atoms, 2×2×2 k-mesh, 2,102 bands, 100 eV screening cutoff): 2.4 min on 60 vCPUs (AMD EPYC).", "G₀W₀@r²SCAN quasiparticle energies with their ground state (34 atoms, 1 k-point, 2,102 bands, 100 eV screening cutoff): 37 s on 4 vCPUs (Intel Xeon).", "G₀W₀@r²SCAN quasiparticle energies with their ground state (34 atoms, 1 k-point, 2,280 bands, 105 eV screening cutoff): 37 s on 16 vCPUs (AMD EPYC).", "G₀W₀@r²SCAN quasiparticle energies with their ground state, 2 runs (34 atoms, 1 k-point): 56 s (4,333 bands, 165 eV screening cutoff) and 5.5 min (8,413 bands, 260 eV screening cutoff) on 60 vCPUs (AMD EPYC).", "r²SCAN+SOC single point with band energies (34 atoms, 12 k-points, with a search for the band edges over many further k-points): 1.8 min on 16 vCPUs (Intel Xeon).", "r²SCAN single point with band energies (34 atoms, 12 k-points, bands at 3 k-points): 12 s on 16 vCPUs (Intel Xeon).", "Together these used 10 vCPU-hours."]}}